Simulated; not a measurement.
{"what": "the In 3d, Zn 2p and O 1s XPS lines at a defect", "defect": "a vacancy of O", "place": "5.2 Å into the amorphous In₃GaZn₂O₈ from interface 2, amorphous In₃GaZn₂O₈ over amorphous Al₂O₃", "stack": "amorphous Al₂O₃ on amorphous In₃GaZn₂O₈", "series": ["XPS lines: the O vacancy in a stack of amorphous Al₂O₃ on amorphous In₃GaZn₂O₈, by its depth at interface 2, amorphous In₃GaZn₂O₈ over amorphous Al₂O₃"], "model": "The clean cell has 270 atoms and is 11.0 × 11.0 Å in the plane. It repeats 15 Å of amorphous In₃GaZn₂O₈ and 12 Å of amorphous Al₂O₃, with no vacuum. The periodic stack has 15 Å of amorphous In₃GaZn₂O₈ and 12 Å of amorphous Al₂O₃, with two abrupt interfaces and no hydrogen. Both glasses were melted and quenched together, with walls to keep their cations from mixing, on the learned potential NEP89, and then annealed on the learned potential PET-MAD, while a restraint kept the layers from polarising along the normal. This one was chosen from 8 that r²SCAN relaxed, by their energies, gaps, built-in fields and odd coordinations. It was quenched as InGaZnO₄, and In then replaced half of the Ga, evenly in depth and on the sites with more neighbours. r²SCAN aged it by keeping whichever of 882 local disturbances lowered it, and relaxed its atoms and its period at a fixed area. The glass rearranged on that replacement, with atoms moving by up to 2.1 Å, so a site may have other neighbours than in the InGaZnO₄ stack. It is one model of many possible local structures.", "method": "XPS binding energies by ΔSCF in VASP 6.6.1, with plane waves to 420 eV and PAW potentials, in the screened hybrid HSE06, the meta-GGA r²SCAN and the GGA PBEsol, each self-consistent. A binding energy is the total energy with one core electron taken from one atom, less the ground state's, with the atoms held. The valence electrons relax about the hole. The hole is spherical and has no spin, and the other core electrons are frozen, so there are no multiplets, spin–orbit splittings, satellites or widths. The structures were relaxed beforehand in our DFT code's HSE06. The runs have the one k-point (¼, ¼, ¼). The electron leaves the cell, and the hole's periodic images are removed by this study's own solution of Komsa and Pasquarello's model, with the layers' calculated optical permittivities. That leaves a lone hole at its nearest interface, with the thick layer on each side going on for ever, and with any layer of under 8.5 Å between them as it is. No layer has free carriers. The defect has the lowest form that a search found near its site, from starts that were built by rule or proposed by learned potentials. It's named as it was built, and its bonds show what it became. Only a few of the added and near atoms have a hole. Most near ones were picked for a bond to an added atom or for the largest change of their potential in our DFT code, so they aren't typical. Each charge has the spin that a search for lower electronic states found in our DFT code, and keeps it with the hole. Of the charges that stayed at the defect, those given are up to three that HSE06 has lowest as the Fermi level crosses the upper half of the gap of amorphous In₃GaZn₂O₈, with the one at its top, and the neutral one of a bare O vacancy. None under −4 was tried, and those over +4 only for some impurities and added protons. The defect's own images are removed by that model too, with static permittivities, and its cell is lined up with the clean stack at the far atoms. The PAW files are Al_GW, Ga_d, In_d, O and Zn. VASP's warning from BRMIX comes once, as a charged cell's run starts from neutral atoms' densities, and is harmless there. Where mixing didn't settle, a run went on by direct minimisation, and any error from FEXCP is that first try's.", "known_errors": "Against measurements, this study's HSE06 values (r²SCAN's at metals) were off on average by 0.32 eV (28.4%) in 55 shifts of atoms at interfaces or defects (with the right sign in 50 of the 51 of 0.3 eV or more), 0.33 eV (12.1%) in 16 shifts between layers (with the right sign in 16 of the 16 of 0.3 eV or more) and 0.42 eV (42% of a typical shift of 1 eV) in 38 lines counted from another element's or from a metal's Fermi level. Our marks are 25% with nine right signs in ten for each of the first two groups, and 0.5 eV for the third. By those, the first misses. Without GeO₂'s values, whose miss led us to change Ge's PAW file, the first group was 0.29 eV (26.6%) off, and the first misses. 49 more measured values have no calculated one. A measured peak's assignment to a bonding is itself often inferred, and some were measured on another shell, as Ga's and Ge's 3d. Of the shifts in the first two groups, In's 2 were 0.20 eV (41%) off, too small; O's 12 were 0.50 eV (32.1%) off. As a test of the frozen core, HSE06's shifts between gas molecules were set against all-electron ΔSCF in PySCF: In 3d was, in one shift, within 0.01 eV (1%); Zn 2p was, on average over 2 shifts, 0.07 eV (5%) too small; O 1s was, on average over 15 shifts, 0.02 eV (1%) off. In r²SCAN, a cell of twice the area moved six shifts in three clean stacks by up to 0.04 eV (4% of a shift of 1 eV), and a 4 × 4 mesh of k-points by up to 0.01. A shift between two layers includes this model's interface dipole. Its error can only be judged from the band offsets, which have the functional's own error too. Over this study's defects the size checks average 0.02, 0.03 and 0.07 eV at charges 0, ±1 and ±2 (about 9, 3 and 6% of the initial-state changes), though far-reaching forms have none. At ±3 and ±4, where few have one, the correction for the defect's images averages 0.4 eV (25%). No higher charge has one, so those are the least sure. ", "notes": ["With the defect in charge +2, 9 bonds beyond the defect's own atoms have formed or broken, so the changes include a rearrangement of the stack."], "conventions": "A shift is positive where the binding energy is higher, and counts from a layer's mean line in the clean stack: In 3d, Zn 2p and O 1s from that of the amorphous In₃GaZn₂O₈ and O 1s from that of the amorphous Al₂O₃. A mean line is that of the layer's regular inner atoms, with their mean initial state and the mean screening of up to three of them. A shift's initial-state part is that of the core's Kohn–Sham level in the ground state, and its final-state part is the rest, which comes from how the hole is screened. Where both layers have an element, each atom's shift counts from the layer in which it lies. No shift between the two layers is given, since this model's interface dipole is probably far from a real stack's. Each binding energy is calculated as a difference from the same line in a gas, and put on an absolute scale by the measured Zn 2p₃/₂ at 1029.1 eV in Zn (as given in J. Chem. Phys., 68, 696, 1978) and O 1s at 539.9 eV in H₂O (as given in Huang, J. Chem. Theory Comput., 20, 7990, 2024). A shift uses no measured value. The valence edge of amorphous In₃GaZn₂O₈ is its bulk's, at the layer's middle in the clean stack, in each functional's own bands, and a crystal's includes spin–orbit coupling. Its distance from this cell's last filled level is our DFT code's, with r²SCAN's for PBEsol. A measurement from the Fermi level is higher by that level's height over the edge. An IAO charge is an atom's charge in our DFT code's intrinsic atomic orbitals, in HSE06, without the hole. Atoms keep their numbers in the clean stack. A depth counts from the plane that divides two layers, which an interface's own atoms can lie on either side of. Interface 1 is amorphous In₃GaZn₂O₈ under amorphous Al₂O₃. Interface 2 is amorphous In₃GaZn₂O₈ over amorphous Al₂O₃. Added atoms follow the last. A change is an atom's binding energy with the defect, less its own in the clean stack. Places in Å count from the defect's centre, with z across the layers. A size check is what a cell of twice the area, relaxed again, would add to a line's initial-state part, going by the potential at that atom in our DFT code's HSE06. The values don't include it.", "mean_lines_of_the_clean_stack": [{"line": "In 3d", "layer": "amorphous In₃GaZn₂O₈", "inner_atoms": 18, "of_which_a_hole_counts_in_the_mean": 3, "shift_eV": "the zero", "In 3d binding energy from the valence edge of amorphous In₃GaZn₂O₈, less that of gaseous InCl₃ from the vacuum, eV": {"HSE06": -11.09, "r²SCAN": -10.31, "PBEsol": -10.1}, "standard_deviation_of_their_initial_state_shifts_in_PBEsol_eV": 0.25, "slope_of_the_layer's_initial_state_shifts_along_z_in_PBEsol_eV_per_nm": 0.07, "part of the line that is screening by the other layers, in the continuum model, eV": 0.03}, {"line": "Zn 2p", "layer": "amorphous In₃GaZn₂O₈", "inner_atoms": 12, "of_which_a_hole_counts_in_the_mean": 3, "shift_eV": "the zero", "Zn 2p₃/₂ binding energy from the valence edge of amorphous In₃GaZn₂O₈, eV": {"HSE06": 1019.12, "r²SCAN": 1019.8, "PBEsol": 1019.92}, "standard_deviation_of_their_initial_state_shifts_in_PBEsol_eV": 0.19, "slope_of_the_layer's_initial_state_shifts_along_z_in_PBEsol_eV_per_nm": 0.07, "part of the line that is screening by the other layers, in the continuum model, eV": 0.03}, {"line": "O 1s", "layer": "amorphous In₃GaZn₂O₈", "inner_atoms": 47, "of_which_a_hole_counts_in_the_mean": 3, "shift_eV": "the zero", "O 1s binding energy from the valence edge of amorphous In₃GaZn₂O₈, eV": {"HSE06": 527.79, "r²SCAN": 528.61, "PBEsol": 528.94}, "standard_deviation_of_their_initial_state_shifts_in_PBEsol_eV": 0.36, "slope_of_the_layer's_initial_state_shifts_along_z_in_PBEsol_eV_per_nm": 0.07, "part of the line that is screening by the other layers, in the continuum model, eV": 0.03}, {"line": "O 1s", "layer": "amorphous Al₂O₃", "inner_atoms": 37, "of_which_a_hole_counts_in_the_mean": 3, "shift_eV": "the zero", "standard_deviation_of_their_initial_state_shifts_in_PBEsol_eV": 0.4, "slope_of_the_layer's_initial_state_shifts_along_z_in_PBEsol_eV_per_nm": 0.36, "part of the line that is screening by the other layers, in the continuum model, eV": -0.06}], "the_same_atoms_in_the_clean_stack": [{"atom": "In24", "place": "7.1 Å into the amorphous In₃GaZn₂O₈ from interface 2", "bonds_angstrom": {"O195": 2.022, "O263": 2.13, "O91": 2.159, "O132": 2.162, "O248": 2.288}, "iao_charge": 1.16, "In 3d shift, eV": {"HSE06": 0.12, "r²SCAN": 0.11, "PBEsol": 0.1}, "parts_of_PBEsol's_shift_eV": {"initial_state": 0.11, "final_state": -0.01}}, {"atom": "Zn52", "place": "5.4 Å into the amorphous In₃GaZn₂O₈ from interface 2", "bonds_angstrom": {"O68": 1.891, "O91": 1.933, "O63": 1.987, "O265": 1.998}, "iao_charge": 1.51, "Zn 2p shift, eV": {"HSE06": 0.11, "r²SCAN": 0.12, "PBEsol": 0.11}, "parts_of_PBEsol's_shift_eV": {"initial_state": 0.07, "final_state": 0.04}}, {"atom": "O65", "place": "2.4 Å into the amorphous In₃GaZn₂O₈ from interface 2", "bonds_angstrom": {"Zn46": 1.948, "In19": 2.088, "In22": 2.264}, "bond_angles_degrees": [102, 103, 108], "iao_charge": -0.98, "O 1s shift, eV": {"HSE06": -0.27, "r²SCAN": -0.24, "PBEsol": -0.22}, "parts_of_PBEsol's_shift_eV": {"initial_state": -0.09, "final_state": -0.13}}, {"atom": "O256", "place": "3.1 Å into the amorphous In₃GaZn₂O₈ from interface 2", "bonds_angstrom": {"Zn42": 1.972, "In32": 2.112, "Zn58": 2.121, "In35": 2.243}, "iao_charge": -1.06, "O 1s shift, eV": {"HSE06": -0.23, "r²SCAN": -0.21, "PBEsol": -0.17}, "parts_of_PBEsol's_shift_eV": {"initial_state": -0.11, "final_state": -0.06}}], "with_the_defect": [{"charge": "+2", "net_spin_moment_mu_B": 0, "Fermi levels at which our DFT code's HSE06 has it lowest of the charges that stayed at the defect, in eV over the valence edge of amorphous In₃GaZn₂O₈ where that layer comes nearest, in a gap of 2.26 eV": [0.0, 2.26], "place": "5.2 Å into the amorphous In₃GaZn₂O₈ from interface 2", "new_bonds_angstrom": {"Ga16–O198": 1.91, "In26–O214": 2.31, "In35–O65": 2.23, "In38–O138": 2.39, "Zn42–O265": 1.99, "Zn52–O126": 1.95, "Al170–O222": 2.27}, "broken_bonds_angstrom": {"Ga16–O126": 3.33, "In21–O265": 3.33, "In26–O198": 3.31, "O97–Al187": 2.59, "Al165–O222": 2.81}, "atoms_with_a_hole": [{"atom": "In24", "which": "2.6 Å from the defect's centre", "place": "7.2 Å into the amorphous In₃GaZn₂O₈ from interface 1", "bonds_angstrom": {"O195": 1.988, "O263": 2.073, "O132": 2.076, "O248": 2.231}, "iao_charge": 1.15, "In 3d shift, eV": {"HSE06": 0.98, "r²SCAN": 0.88, "PBEsol": 0.78}, "parts_of_PBEsol's_shift_eV": {"initial_state": 0.86, "final_state": -0.08}, "change_eV": {"HSE06": 0.86, "r²SCAN": 0.78, "PBEsol": 0.68}, "parts_of_PBEsol's_change_eV": {"initial_state": 0.75, "final_state": -0.07}}, {"atom": "Zn52", "which": "1.7 Å from the defect's centre", "place": "5.2 Å into the amorphous In₃GaZn₂O₈ from interface 2", "bonds_angstrom": {"O68": 1.913, "O126": 1.954, "O265": 2.015, "O63": 2.048}, "iao_charge": 1.49, "Zn 2p shift, eV": {"HSE06": 0.73, "r²SCAN": 0.7, "PBEsol": 0.61}, "parts_of_PBEsol's_shift_eV": {"initial_state": 0.62, "final_state": -0.01}, "change_eV": {"HSE06": 0.62, "r²SCAN": 0.58, "PBEsol": 0.51}, "parts_of_PBEsol's_change_eV": {"initial_state": 0.55, "final_state": -0.04}}, {"atom": "O65", "which": "4.6 Å from the defect's centre", "place": "2.5 Å into the amorphous In₃GaZn₂O₈ from interface 2", "bonds_angstrom": {"Zn46": 1.984, "In19": 2.137, "In35": 2.232, "In22": 2.362}, "iao_charge": -0.96, "O 1s shift, eV": {"HSE06": 0.38, "r²SCAN": 0.37, "PBEsol": 0.33}, "parts_of_PBEsol's_shift_eV": {"initial_state": 0.48, "final_state": -0.15}, "change_eV": {"HSE06": 0.65, "r²SCAN": 0.61, "PBEsol": 0.54}, "parts_of_PBEsol's_change_eV": {"initial_state": 0.57, "final_state": -0.03}}, {"atom": "O256", "which": "2.5 Å from the defect's centre", "place": "3.2 Å into the amorphous In₃GaZn₂O₈ from interface 2", "bonds_angstrom": {"Zn42": 1.921, "In32": 2.187, "In35": 2.189, "Zn58": 2.199}, "iao_charge": -1.05, "O 1s shift, eV": {"HSE06": 0.51, "r²SCAN": 0.5, "PBEsol": 0.46}, "parts_of_PBEsol's_shift_eV": {"initial_state": 0.58, "final_state": -0.12}, "change_eV": {"HSE06": 0.73, "r²SCAN": 0.71, "PBEsol": 0.63}, "parts_of_PBEsol's_change_eV": {"initial_state": 0.7, "final_state": -0.07}}], "near_atoms_angstrom": {"Zn52": [-1.38, 0.92, -0.06], "O126": [0.39, 1.64, -0.49], "Zn42": [-0.84, -1.67, -1.01], "O265": [-2.2, -0.9, 0.22], "O256": [0.77, -1.28, -1.99], "In35": [1.59, 0.75, -1.93], "In24": [1.25, -0.56, 2.24], "O248": [-0.9, -0.96, 2.64], "O68": [-1.74, 1.87, 1.56], "O195": [2.27, -1.74, 1.01], "Zn60": [1.42, 2.58, 0.84], "O63": [-2.67, 0.76, -1.64], "O263": [1.42, 1.49, 2.51], "O227": [-0.3, -3.47, -0.47], "Ga1": [-1.85, 0.72, 2.94], "O231": [3.39, 0.14, -1.16], "Zn54": [-2.36, -2.14, 1.77], "O65": [2.86, 2.43, -2.68]}, "PBEsol's initial-state changes of the near atoms' lines, with no hole, eV": {"Zn52 2p": 0.55, "O126 1s": 0.21, "Zn42 2p": 0.5, "O265 1s": 0.62, "O256 1s": 0.7, "In35 3d": 0.19, "In24 3d": 0.75, "O248 1s": 0.47, "O68 1s": 0.31, "O195 1s": 0.73, "Zn60 2p": 0.26, "O63 1s": 0.2, "O263 1s": 0.38, "O227 1s": 0.24, "Ga1 2p": 0.29, "O231 1s": 0.4, "Zn54 2p": 0.41}}, {"charge": "0", "net_spin_moment_mu_B": 0, "Fermi levels at which our DFT code's HSE06 has it lowest of the charges that stayed at the defect, in eV over the valence edge of amorphous In₃GaZn₂O₈ where that layer comes nearest, in a gap of 2.26 eV": "none", "place": "5.2 Å into the amorphous In₃GaZn₂O₈ from interface 2", "new_bonds_angstrom": {"In24–Zn52": 2.95, "In35–O65": 2.26, "Zn42–Zn52": 2.44}, "atoms_with_a_hole": [{"atom": "In24", "which": "2.0 Å from the defect's centre", "place": "7.0 Å into the amorphous In₃GaZn₂O₈ from interface 2", "bonds_angstrom": {"O195": 2.044, "O263": 2.157, "O132": 2.19, "O248": 2.316, "Zn52": 2.953}, "iao_charge": 0.69, "In 3d shift, eV": {"HSE06": -0.13, "r²SCAN": -0.11, "PBEsol": -0.05}, "parts_of_PBEsol's_shift_eV": {"initial_state": 0.4, "final_state": -0.45}, "change_eV": {"HSE06": -0.26, "r²SCAN": -0.22, "PBEsol": -0.15}, "parts_of_PBEsol's_change_eV": {"initial_state": 0.3, "final_state": -0.45}, "size_check_eV": 0.02}, {"atom": "Zn52", "which": "1.5 Å from the defect's centre", "place": "5.4 Å into the amorphous In₃GaZn₂O₈ from interface 2", "bonds_angstrom": {"O68": 1.915, "O265": 2.063, "O63": 2.064, "Zn42": 2.443, "In24": 2.953}, "iao_charge": 1.27, "Zn 2p shift, eV": {"HSE06": 0.11, "r²SCAN": 0.17, "PBEsol": 0.23}, "parts_of_PBEsol's_shift_eV": {"initial_state": 0.9, "final_state": -0.67}, "change_eV": {"HSE06": 0.0, "r²SCAN": 0.05, "PBEsol": 0.12}, "parts_of_PBEsol's_change_eV": {"initial_state": 0.83, "final_state": -0.71}, "size_check_eV": -0.01}, {"atom": "O65", "which": "4.7 Å from the defect's centre", "place": "2.4 Å into the amorphous In₃GaZn₂O₈ from interface 2", "bonds_angstrom": {"Zn46": 1.978, "In19": 2.112, "In35": 2.265, "In22": 2.34}, "iao_charge": -0.97, "O 1s shift, eV": {"HSE06": 0.12, "r²SCAN": 0.13, "PBEsol": 0.12}, "parts_of_PBEsol's_shift_eV": {"initial_state": 0.23, "final_state": -0.11}, "change_eV": {"HSE06": 0.39, "r²SCAN": 0.37, "PBEsol": 0.33}, "parts_of_PBEsol's_change_eV": {"initial_state": 0.32, "final_state": 0.01}, "size_check_eV": -0.02}, {"atom": "O256", "which": "2.6 Å from the defect's centre", "place": "3.2 Å into the amorphous In₃GaZn₂O₈ from interface 2", "bonds_angstrom": {"Zn42": 1.965, "In32": 2.143, "In35": 2.21, "Zn58": 2.294}, "iao_charge": -1.06, "O 1s shift, eV": {"HSE06": -0.27, "r²SCAN": -0.24, "PBEsol": -0.18}, "parts_of_PBEsol's_shift_eV": {"initial_state": 0.12, "final_state": -0.3}, "change_eV": {"HSE06": -0.05, "r²SCAN": -0.04, "PBEsol": -0.01}, "parts_of_PBEsol's_change_eV": {"initial_state": 0.24, "final_state": -0.25}, "size_check_eV": -0.01}], "near_atoms_angstrom": {"Zn52": [-1.43, 0.5, 0.19], "Zn42": [-0.52, -1.55, -0.76], "In24": [0.83, -0.51, 1.8], "O256": [0.95, -1.27, -2.03], "In35": [1.56, 0.85, -1.94], "O126": [0.55, 2.46, -0.93], "O68": [-1.67, 1.82, 1.56], "O195": [2.22, -1.78, 0.99], "O63": [-2.57, 0.69, -1.52], "O263": [1.4, 1.51, 2.31], "O248": [-1.23, -1.02, 2.71], "Zn60": [1.43, 2.74, 0.78], "O265": [-3.07, -0.65, 0.69], "O231": [3.28, 0.24, -1.06], "O227": [-0.21, -3.45, -0.41], "O87": [-2.3, -2.24, -1.62], "Ga1": [-2.03, 0.73, 2.97], "O65": [2.94, 2.42, -2.82]}, "PBEsol's initial-state changes of the near atoms' lines, with no hole, eV": {"Zn52 2p": 0.83, "Zn42 2p": 0.56, "In24 3d": 0.3, "O256 1s": 0.24, "In35 3d": 0.21, "O126 1s": 0.26, "O68 1s": 0.04, "O195 1s": 0.14, "O63 1s": -0.09, "O263 1s": -0.01, "O248 1s": -0.08, "Zn60 2p": 0.07, "O265 1s": -0.06, "O231 1s": 0.14, "O227 1s": 0.15, "O87 1s": -0.12, "Ga1 2p": 0.02}}], "agreement_of_the_functionals_on_the_changes": {"margin": 0.1, "all methods": {"on_each_atom's_sign": {"agree": 6, "disagree": 0, "too_close_to_tell": 2}, "on_each_pair's_order": {"agree": 24, "disagree": 0, "too_close_to_tell": 4}}, "r²SCAN against HSE06": {"on_each_atom's_sign": {"agree": 6, "disagree": 0, "too_close_to_tell": 2}, "on_each_pair's_order": {"agree": 24, "disagree": 0, "too_close_to_tell": 4}, "mean_difference": -0.0125, "mean_absolute_difference_as_percent_of_the_mean_size": 8.4, "mean_absolute_difference_in_changes_between_atoms_as_percent_of_their_mean_size": 10.5}, "PBEsol against HSE06": {"on_each_atom's_sign": {"agree": 6, "disagree": 0, "too_close_to_tell": 2}, "on_each_pair's_order": {"agree": 24, "disagree": 0, "too_close_to_tell": 4}, "mean_difference": -0.0362, "mean_absolute_difference_as_percent_of_the_mean_size": 23.3, "mean_absolute_difference_in_changes_between_atoms_as_percent_of_their_mean_size": 26.5}}, "median minutes for one hole on 32 CPUs, with each functional starting from the last one's orbitals": {"PBEsol": 6.4, "r²SCAN": 5.8, "HSE06": 53.9}, "run_times": ["single points of the ground state in VASP, in PBEsol, then r²SCAN, then HSE06, 3 runs (269 to 270 atoms): 5,388 to 8,426 s each on 32 vCPUs (AMD EPYC).", "single points with a core hole in VASP, in PBEsol, then r²SCAN, then HSE06, 24 runs (269 to 270 atoms): 2,311 to 6,157 s each on 32 vCPUs (AMD EPYC, Intel Xeon)."]}